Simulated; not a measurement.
{"formula": "HfNbSn", "space_group": "P4/nmm", "property": "Mössbauer parameters", "of": {"nucleus": "119Sn"}, "method": {"name": "r²SCAN", "program": "dft", "known_error": "In our tests its isomer shifts missed 27 measured ones by 0.12 mm/s on average, and its splittings were typically a quarter off, and too large for tin(II)."}, "notes": ["The parameters are for atoms at rest. Velocities are for the γ ray of 23.87 keV. The splitting has the sign of eQVzz, for the excited level's tabulated quadrupole moment Q of −132 mb (Stone, IAEA, INDC(NDS)-0833, 2021).", "The isomer shift is against CaSnO₃ or SnO₂, from the density at the nucleus by a straight line that is fitted to the measured shifts of 27 sites. How well it ranks similar crystals hasn't been tested.", "Spin–orbit coupling is left out, which can move the gradients at and beside Hf and Sn. In our tests it moved some heavy elements' by next to nothing, and Bi's in Bi₂Se₃ by over half."], "caution": "The crystal's structure or ground state is in some doubt; see the notes after the results.", "values": {"sites": {"Sn": {"isomer_shift_mm_per_s": 1.58, "quadrupole_splitting_mm_per_s": 0.35, "Vzz_1e21_V_per_m2": -4.19, "asymmetry": 0, "Vzz_axis": "along c (towards a neighbouring Hf)"}}}, "structure": {"origin_choice": 2, "cell": {"a": 3.988, "c": 7.85}, "sites": [["Hf", "2c", 0.25, 0.25, 0.3624], ["Nb", "2a", 0.75, 0.25, 0], ["Sn", "2c", 0.25, 0.25, 0.733]], "relaxed_in": "r²SCAN", "starting_structure": "a guess, made by putting other elements into a structure that a learned potential had relaxed, and scaling its cell"}, "ground_state": {"method": "r²SCAN", "program": "dft", "energy_above_hull_meV_per_atom": 14, "magnetic_order": "none"}, "notes_on_the_results": {"notes": ["By Löwdin's projections, Sn's valence shell holds 1.24 s and 3.15 p electrons, of which the p orbital along the axis of Vzz holds 1.09 electrons, and the two across it 1.03 each on average. These counts move charge from anions to cations, so they compare only between sites with like neighbours, and to about 0.03 electron. In our tests an imbalance of under 0.2 electron followed the gradient poorly. In a few test crystals an s electron was worth about +3.6 mm/s of shift, and a p electron −0.4.", "The remaining notes are on the crystal's structure and ground state.", "The crystal lies 14 meV per atom above another structure of this formula, one from Alexandria in space group I4/mmm."]}, "run_times": {"this_property": ["r²SCAN single point with electric field gradients (6 atoms, 3,150 k-points): 12 s on 16 vCPUs (AMD EPYC).", "r²SCAN single point with electric field gradients (6 atoms, 1,452 k-points): 29 s on 4 vCPUs (Intel Xeon).", "r²SCAN single point (6 atoms, 810 k-points): 32 s on 4 vCPUs (Intel Xeon).", "Together these used 7.3 vCPU-minutes."]}}